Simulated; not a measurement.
{"formula": "AgIrO4", "space_group": "P-1", "property": "electric field gradients and quadrupole couplings", "method": {"name": "r²SCAN", "program": "dft", "known_error": "These runs use the DFT code's usual PAW data, as the ground state did."}, "notes": ["The gradients are for atoms at rest. Vzz is the tensor's principal value of largest size. A coupling is the size of eQVzz/h, for the isotope's tabulated quadrupole moment Q (Stone, IAEA, INDC(NDS)-0833, 2021). A site's number counts its element's sites in the structure's order.", "Spin–orbit coupling is left out, which can move the gradients at and beside Ir. In our tests it moved some heavy elements' by next to nothing, and Bi's in Bi₂Se₃ by over half.", "The gradients are those of the magnetic state, whose order, uneven filling of the orbitals or slight distortion can give a site a gradient or an asymmetry that the structure's symmetry forbids. Where it makes a site's atoms differ, the largest is given. An NQR line leaves out the hyperfine field of that order, which would split it.", "The gradient at Ir depends on how its open d shell is filled, which spin–orbit coupling, left out here, can change. In our tests on four salts of Fe with nearly degenerate d orbitals, the splittings were mostly 1.6 to 3 times too large.", "The remaining notes are on the crystal's structure and ground state.", "Without a U, r²SCAN can turn an insulating oxide or halide with moments into a metal.", "The magnetic orders were compared without spin–orbit coupling, which is strong on Ir, and can change which is lowest.", "r²SCAN can give a metal moments that are too large, or that the real one lacks, and can choose the wrong order."], "caution": "Some of these results are doubtful; see the notes after them.", "values": {"sites": {"Ag": {"Vzz_1e21_V_per_m2": 4.73, "asymmetry": 0.66}, "Ir": {"Vzz_1e21_V_per_m2": 5.68, "asymmetry": 0.65, "Vzz_axis": "at 79° to its shortest bond (to O)", "isotope": "191Ir", "quadrupole_coupling_size_MHz": 112, "highest_NQR_line_MHz": 59.9}, "O1": {"Vzz_1e21_V_per_m2": -9.0, "asymmetry": 0.25, "isotope": "17O", "quadrupole_coupling_size_MHz": 5.57, "highest_NQR_line_MHz": 1.65}, "O2": {"Vzz_1e21_V_per_m2": -10.0, "asymmetry": 0.47, "isotope": "17O", "quadrupole_coupling_size_MHz": 6.21, "highest_NQR_line_MHz": 1.79}, "O3": {"Vzz_1e21_V_per_m2": 6.15, "asymmetry": 0.85, "isotope": "17O", "quadrupole_coupling_size_MHz": 3.81, "highest_NQR_line_MHz": 1.03}, "O4": {"Vzz_1e21_V_per_m2": -7.12, "asymmetry": 0.94, "isotope": "17O", "quadrupole_coupling_size_MHz": 4.41, "highest_NQR_line_MHz": 1.18}}}, "structure": {"cell": {"a": 4.844, "b": 5.123, "c": 5.963, "alpha": 89.59, "beta": 85.13, "gamma": 84.98}, "sites": [["Ag", "2i", 0.0193, 0.2375, 0.1753], ["Ir", "2i", 0.4897, 0.2516, 0.6495], ["O", "2i", 0.2288, 0.4046, 0.8651], ["O", "2i", 0.2805, 0.955, 0.5979], ["O", "2i", 0.2864, 0.8916, 0.1432], ["O", "2i", 0.2991, 0.452, 0.4099]], "relaxed_in": "r²SCAN", "starting_structure": "a calculated one from the Open Quantum Materials Database"}, "ground_state": {"method": "r²SCAN", "program": "dft", "energy_above_hull_meV_per_atom": 58, "magnetic_order": "antiferromagnetic"}, "notes_on_the_results": {"notes": ["By Löwdin's projections in the DFT code, Ir's d orbitals hold 6.61 electrons, and dxy + dx²−y² − (dxz + dyz)/2 − dz² is +0.01, with z along the axis of Vzz. These counts move charge from anions to cations, so they compare only between sites with like neighbours, and to about 0.03 electron. A positive imbalance makes Vzz more positive, but uneven p orbitals, which aren't counted, often outweigh it.", "The gradient at Ir is less sure than the known error says.", "At Ag, O1, O2, O3 and O4, a coarser mesh of k-points may change the gradient by up to a quarter, or by 0.04 × 10²¹ V/m² where it is small.", "Where the asymmetry is near 1, Vzz's sign and axis say little.", "The remaining notes are on the crystal's structure and ground state.", "We don't give the band gap with spin–orbit coupling, which is in doubt."]}, "run_times": {"this_property": ["r²SCAN single point with electric field gradients (12 atoms, 1,386 k-points, spin-polarised): 3.6 min on 16 vCPUs (Intel Xeon).", "r²SCAN single point with electric field gradients on a coarser k-mesh as a check (12 atoms, 600 k-points, spin-polarised): 2.0 min on 16 vCPUs (Intel Xeon).", "r²SCAN single point (12 atoms, 600 k-points, spin-polarised): 3.0 min on 16 vCPUs (AMD EPYC).", "Together these used 2.3 vCPU-hours."]}}